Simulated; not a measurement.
{"formula": "Sr3GaN3", "space_group": "P6_3/m", "property": "point defect", "of": {"defect": "C on N's site"}, "method": {"name": "HSE06 supercell at one k-point, with the atoms held where r²SCAN left them after a search in PBEsol, and corrected for its size", "program": "VASP 6.6.1, with our DFT code for the band gap and the permittivities, and pydefect 0.10.1 for the correction"}, "notes": ["Charges from +3 to −1 were calculated, in a supercell of 84 atoms whose images lie 10.8 Å apart. There, at one mean-value k-point, away from Γ, VASP relaxed 17 defect structures with PBEsol, and then, with r²SCAN, the best at each charge that the defect held. A relaxation stops, often at its first step in the second functional, once it is predicted to gain under 4 meV more in the first or 8 meV in the second, and that gain is counted. One that runs out of steps may have up to 50 meV left. The size correction (after Kumagai and Oba) uses a static permittivity of 13.7 to 14.3 by axis."], "caution": "Some of these results are doubtful; see the notes after them.", "structure": {"cell": {"a": 7.57, "c": 5.408}, "sites": [["Sr", "6h", 0.358, 0.0719, 0.25], ["Ga", "2c", "1/3", "2/3", 0.25], ["N", "6h", 0.0956, 0.693, 0.25]], "relaxed_in": "r²SCAN", "starting_structure": "a measured one from the Crystallography Open Database"}, "values": {"host_band_gap_eV": 1.42, "stable_charges": null, "transition_levels": [{"charges": "+3/+1", "above_valence_band_eV": null, "below_conduction_band_eV": null}, {"charges": "+1/0", "above_valence_band_eV": null, "below_conduction_band_eV": null}]}, "ground_state": {"method": "r²SCAN", "program": "our DFT code", "energy_above_hull_meV_per_atom": 0, "magnetic_order": "none"}, "notes_on_the_results": {"notes": ["VASP then ran HSE06 on three of the defect's structures and on the perfect cell, with the atoms held. Those are the states that were stable in r²SCAN or might become so, and the hybrid hasn't tested any other charge. The valence-band top is the perfect cell's highest level, moved by r²SCAN's step from its k-point to the true top, and the gap of 1.4 eV is HSE06's by our DFT code.", "As the Fermi level rises through the gap, the defect's charge seems to go from +3 to +1, then 0. (+3/+1) isn't settled: at a charge of +2, the search for a trapped electron found only one that has at most a quarter of its orbital on any one atom, and whose depth this method can't give. Such a carrier can still be a small polaron that one atom shares with its neighbours. By r²SCAN or r²SCAN+rVV10, with the self-interaction taken out, most that we examined had over two thirds of their orbital on seven atoms. Whatever that state's energy, the charges +3 and +1 cross 0.93 eV above the valence-band top and 0.49 eV below the conduction-band bottom. The charge of +1 may not be stable at all, since the state at a charge of +2 may lie lower. (+1/0) isn't settled: at a charge of 0, a further electron may well be held like the one before it, but this method can't show by how much. It isn't known whether the defect can turn negative.", "Counting from the valence-band top, the study from r²SCAN's energies, in the same gap, has (+3/+1) unsettled at 0.93 eV; (+1/0) not settled. Not all of that study's levels are settled.", "At a charge of +1, with two unpaired electrons and 55% of the atoms' spin on two N and one Ga, it has 1 N at 1.21 Å and 1 Sr at 2.65 Å, where N had 1 Ga at 1.91 Å and 5 Sr at 2.55 to 2.72 Å (of which 4 Sr are now 4.44 to 6.02 Å away and 1 Ga is now 2.27 Å away), and lies 3.3 Å off the site, and one N atom has moved 1.1 Å away from the defect's site. At a charge of +3, it has 1 N at 1.18 Å and 1 Sr at 2.64 Å, where N had 1 Ga at 1.91 Å and 5 Sr at 2.55 to 2.72 Å (of which 4 Sr are now 4.43 to 5.93 Å away and 1 Ga is now 2.43 Å away), and lies 3.2 Å off the site, and one N atom has moved 1.0 Å away from the defect's site.", "These further numbers aren't settled. By HSE06's own states, at +3, +1 and 0, (+1/0) lies 0.19 eV inside the conduction band.", "No charge more positive than +3 was calculated, though it may reach one, so a level may be missing. Each charge's spin was chosen at a k-point that splits degenerate levels, and in PBEsol unless another came close there, so a higher one may be the true one. At a charge of +1 and +3 it has moved so far that it is really an interstitial beside a vacancy. Only the nearest neighbours are listed, so longer bonds may be left out.", "The remaining notes are on the crystal's structure and ground state.", "At its size, the gap in r²SCAN is typically 20 to 40% too narrow, by our tests, and can be under half the real one."], "on_the_method": {"known_error": "Only two deep acceptors' levels were checked, which were 0.06 and 0.13 eV deeper than measured."}}, "run_times": {"this_property": ["Our DFT code, r²SCAN single point (14 atoms, 45 k-points): 5 s on 4 vCPUs (Intel Xeon 6975P-C).", "Our DFT code, HSE06 single point with band energies (14 atoms, 80 k-points, bands at 1 k-point): 49 s on 16 vCPUs (AMD EPYC).", "Our DFT code, r²SCAN single point with band energies (14 atoms, 96 k-points, bands at 4 k-points): 10 s on 4 vCPUs (AMD EPYC).", "Our DFT code, r²SCAN DFPT Γ-point phonons, permittivity and Born charges with their ground state (14 atoms, 96 k-points, further k-points of its own for the field's response): 2.0 min on 4 vCPUs (AMD EPYC 9R45).", "pydefect, finite-size charge corrections, 25 runs: 2 to 4 s each on 4 vCPUs, summing to 60 s.", "Its runs, timed or not, include those on the perfect crystal, and the semilocal search for the defect's structures."]}}